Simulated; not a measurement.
{"formula": "U2NpZrN4", "space_group": "P2/m", "property": "relaxed structure and formation energy", "method": {"name": "r²SCAN", "program": "dft", "known_error": "On compounds of Pa to Cm in our tests, with or without rVV10, it missed over 50 measured formation enthalpies by 0.07 to 0.08 eV per atom and 147 volumes by 2.2% on average."}, "notes": ["A learned potential took the relaxation's first steps, and DFT finished it. No distortion of lower symmetry was looked for, except any that an order of spins or orbitals brings, so the crystal may be unstable against one.", "The values with spin–orbit coupling rest on a further run, with no atom moved and the spins started along c. All the others leave it out. With Pa to Cm we haven't tested the coupling's effect on the formation energy against measurement, and it can differ much between functionals and between programs.", "The hull is built from a list of measured and predicted phases of these elements, in the same method. Most of those were relaxed by a learned potential and then loosely by DFT, which in a few left the potential's cell as it was.", "In our tests the cohesive energies of 22 transition metals missed by 0.4 eV per atom on average, and a compound carries its elements' errors in proportion.", "In our tests the cohesive energies of Th to Cm missed by up to 1 eV per atom.", "The states at the Fermi level are averaged over about 0.1 eV.", "A label such as U1 counts that element's sites, in the structure's order.", "Our list of phases has no other structure of this formula, so none was compared.", "A partly filled 5f shell has several states in r²SCAN, and a calculation can end in one that is up to 0.1 eV per atom above the lowest, with another gap and another ranking of the magnetic orders. In our tests, r²SCAN's volumes for metals with moments on uranium, plutonium or americium ran from 6% too small to 15% too large. In our tests against measurement, r²SCAN bound U₂N₃ too strongly, by 0.12 to 0.15 eV per atom, though it had UN's formation energy right.", "The moments on uranium and neptunium are the spins alone, without the orbital moment, which opposes the spin and is usually as large or larger. The real moments on uranium and neptunium, and their order, may be quite different, and in many such metals they vanish.", "Uranium and neptunium have no stable isotopes, so this crystal is radioactive.", "DFT can miss strong correlation in the 5f bands of uranium and neptunium, so the real states at the Fermi level may be quite different.", "r²SCAN can give a metal moments that are too large, or that the real one lacks, and can choose the wrong order."], "values": {"formation_energy_eV_per_atom": -1.66, "energy_above_hull_meV_per_atom": 8, "cohesive_energy_eV_per_atom": 6.68, "band_gap_eV": 0.0, "states_at_fermi_level_per_eV_per_atom": 0.57, "unenhanced_sommerfeld_coefficient_mJ_per_K2_per_mol_of_atoms": 1.34, "density_g_per_cm3": 12.68, "volume_Å3_per_atom": 14.09, "magnetic_order": "antiferromagnetic", "kind_of_order_is_decided_in_this_method": true, "net_moment_μB_per_formula_unit": 0.0, "formation_energy_with_spin_orbit_eV_per_atom": -1.682, "band_gap_with_spin_orbit_eV": 0.0, "states_at_fermi_level_with_spin_orbit_per_eV_per_atom": 0.69, "dimensions_of_bonding": 3, "is_polar": false, "nearest_neighbours_Å": {"Zr–N": 2.31, "U–N": 2.38, "Np–N": 2.45}, "neighbours": {"U1": "6 N (4 at 2.49 and 2 at 2.52 Å), 6 U (2 at 3.39 and 4 at 3.41 Å), 4 Np at 3.42 Å and 2 Zr at 3.44 Å [UN₆ octahedron, angles 86 to 94°]", "U2": "6 N at 2.38 Å, 6 U (2 at 3.39 and 4 at 3.41 Å), 4 Zr at 3.42 Å and 2 Np at 3.44 Å [UN₆ octahedron, angles 85 to 95°]", "Np": "6 N at 2.45 Å, 2 Np at 3.39 Å, 4 Zr at 3.41 Å and 6 U (4 at 3.42 and 2 at 3.44 Å) [NpN₆ octahedron, angles 86 to 94°]", "Zr": "6 N (2 at 2.31 and 4 at 2.34 Å), 2 Zr at 3.39 Å, 4 Np at 3.41 Å and 6 U (4 at 3.42 and 2 at 3.44 Å) [ZrN₆ octahedron]", "N1": "1 Zr at 2.31 Å, 3 U (2 at 2.38 and 1 at 2.52 Å) and 2 Np at 2.45 Å", "N2": "2 Zr at 2.34 Å, 3 U (1 at 2.38 and 2 at 2.49 Å) and 1 Np at 2.45 Å"}, "lowest_mixture_of_other_formulas": [{"formula": "UNpN2", "space_group": "R-3m", "share_of_atoms": 0.5, "formation_energy_eV_per_atom": -1.55, "structure_is_by_analogy": true}, {"formula": "UZrN2", "space_group": "R-3m", "share_of_atoms": 0.5, "formation_energy_eV_per_atom": -1.786, "structure_is_from": "the Materials Project"}], "energy_above_that_mixture_meV_per_atom": 8}, "structure": {"cell": {"a": 5.945, "b": 3.391, "c": 5.914, "beta": 109.07}, "sites": [["U", "1a", 0, 0, 0], ["U", "1f", 0, 0.5, 0.5], ["Np", "1e", 0.5, 0.5, 0], ["Zr", "1g", 0.5, 0, 0.5], ["N", "2m", 0.2538, 0, 0.7317], ["N", "2n", 0.2618, 0.5, 0.2688]], "relaxed_in": "r²SCAN", "before_relaxation": {"source": "a calculated one from the Alexandria database", "space_group": "P2/m", "cell": {"a": 5.857, "b": 3.387, "c": 5.911, "beta": 109.24}, "sites": [["U", "1a", 0, 0, 0], ["U", "1f", 0, 0.5, 0.5], ["Np", "1e", 0.5, 0.5, 0], ["Zr", "1g", 0.5, 0, 0.5], ["N", "2m", 0.2522, 0, 0.7384], ["N", "2n", 0.2553, 0.5, 0.2624]]}}, "notes_on_the_results": {"notes": ["Through its 6 N, U1 shares edges with 6 U, 4 Np and 2 Zr, and corners with 6 Zr. Through its 6 N, U2 shares edges with 6 U, 2 Np and 4 Zr, and corners with 6 Np. Through its 6 N, Np shares edges with 6 U, 2 Np and 4 Zr, and corners with 6 U. Through its 6 N, Zr shares edges with 6 U, 4 Np and 2 Zr, and corners with 6 U.", "The formation energy is relative to α-U, α-Np, ω-Zr (lower in r²SCAN than its usual form) and N₂ molecules.", "In its magnetic order, a distortion shifts atoms by up to 0.02 Å, which is averaged out in the structure that is given. Before that averaging, U1 has 6 N (2 at 2.49, 3 at 2.50 and 1 at 2.54 Å)."]}, "run_times": {"relaxation_and_ground_state": ["The learned potential PET-OMat, first guess at the structure, which DFT may not use (8 atoms): 10 s on 4 vCPUs (AMD EPYC).", "r²SCAN single point, 10 runs (8 atoms): from 35 s (294 k-points, light settings) to 3.2 min (96 k-points, spin-polarised) on 4 vCPUs (Intel Xeon), summing to 16 min.", "r²SCAN single point, 17 runs (spin-polarised): from 47 s (16 atoms, 144 k-points, light settings) to 6.3 min (8 atoms, 784 k-points) on 16 vCPUs (Intel Xeon), summing to 33 min.", "r²SCAN relaxation, 4 runs (spin-polarised): from 3.0 min (8 atoms, 336 k-points, 8 steps) to 10 min (16 atoms, 196 k-points, 8 steps) on 16 vCPUs (Intel Xeon), summing to 20 min.", "r²SCAN single point with band energies (16 atoms, 432 k-points, bands at 270 k-points, spin-polarised): 10 min on 16 vCPUs (Intel Xeon).", "r²SCAN single point with density of states (16 atoms, 108 k-points, 864-point k-mesh for the density of states, spin-polarised): 3.3 min on 16 vCPUs (Intel Xeon).", "r²SCAN+SOC single point with density of states (16 atoms, 108 k-points, 864-point k-mesh for the density of states): 39 min on 16 vCPUs (Intel Xeon).", "Together these used 29 vCPU-hours."]}}